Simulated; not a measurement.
{"material": "amorphous Ge₀.₆Sc₀.₄O₁.₈ on GaN", "family": "amorphous insulators on GaN and silicon carbide", "design": {"channel": "GaN", "host": "Ge", "guest": "Sc", "share": 0.4, "nitrogen": 0}, "what": "one periodic stack of amorphous Ge₀.₆Sc₀.₄O₁.₈ and GaN(0001), with two interfaces", "formula": "Ga120Sc16Ge24H18N120O81", "method": "Quenched from the melt with the learned potential PET-MAD, and partly relaxed in r²SCAN with the channel's inner planes held. The barriers use this stack's line-up, HSE06 edges for the channel, and dielectric-dependent PBE0 edges for the vibrating glass. The channel is two mirrored halves, whose backs are capped with hydrogen and face each other across a gap.", "check_against_measurements": {"summary": "Barriers for holes were compared with 18 photoemission values from three groups, mostly of simple oxides on GaN. A change of insulator within one group's values was 0.63 eV off, against 1.03 eV for predicting no change, but among the metal oxides alone it was hardly better than predicting no change. Barriers for electrons failed the same check (1.6 eV off, no better than no change), and oxynitrides, the interface's own dipole and the other properties are unchecked.", "properties": {"barrier for holes": {"bar": "missed, with an error in a change of 0.63 eV, where 0.5 was allowed and predicting no change gives 1.03", "least_change_taken_as_resolved": "0.65 eV"}}, "failed": {"barrier for electrons": "an error in a change of 1.63 eV, against a bar of 0.50 and 1.60 for predicting no change"}}, "known_limit": "Against 12 measured cases on GaN and SiC, ten of this method's conduction edges were within about 0.8 eV, as often high as low. MgO's was about 3 eV too low, and that of an oxide of Al and Ti 1.5 eV too high. So a change in the barrier for electrons between insulators was no better than predicting none.", "caveats": ["By our own rule, a cell is partly crystallised if its cations' strongest Bragg peak is over half a perfect crystal's. Glassy ones have 0.15 to 0.4 of it, and some lie between.", "The hybrid's gaps of these glasses can miss those of real films by about 2 eV either way. Silica's is 9.9 eV against a measured 8.9 (Afanas'ev and Stesmans, 2000), and MgO's barriers on GaN are 2.3 eV for holes and 0.1 for electrons, against a measured 1.2 and 2.8 (Supardan and colleagues, 2019)."], "quench_ps": 13.8, "partly_crystallised": false, "strongest_bragg_peak_of_the_cations": 0.197, "barriers_ev": {"electrons": 1.405, "holes": 1.549}, "r2scan_gap_at_one_k_point_ev": 2.295, "largest_force_left_ev_angstrom": 0.105, "structure_from_learned_potential": {"lattice_angstrom": [[9.567, 5.524, 0.0], [-9.567, 5.524, 0.0], [0.0, 0.0, 46.253]], "sites_fractional": [["Ga", 0.0049, 0.4989, 0.6046], ["Ga", 0.1582, 0.8212, 0.6053], ["Ga", 0.9884, 0.9834, 0.6051], ["Ga", 0.1726, 0.327, 0.6044], ["Ga", 0.3343, 0.6667, 0.6058], ["Ga", 0.3318, 0.1614, 0.6049], ["Ga", 0.502, 0.4991, 0.6046], ["Ga", 0.6686, 0.8346, 0.6072], ["Ga", 0.4999, 0.9992, 0.6054], ["Ga", 0.6633, 0.3295, 0.6088], ["Ga", 0.8351, 0.6789, 0.6142], ["Ga", 0.8376, 0.168, 0.6061], ["N", 0.169, 0.6621, 0.591], ["N", 0.3301, 0.9913, 0.5931], ["N", 0.1605, 0.1557, 0.5923], ["N", 0.3324, 0.4989, 0.5923], ["N", 0.5015, 0.8338, 0.5925], ["N", 0.5002, 0.329, 0.592], ["N", 0.6682, 0.668, 0.5935], ["N", 0.8301, 0.0014, 0.592], ["N", 0.6684, 0.1668, 0.5936], ["N", 0.8331, 0.5004, 0.5969], ["N", 0.9991, 0.8257, 0.5908], ["N", 0.005, 0.3317, 0.5921], ["Ga", 0.1673, 0.6664, 0.5496], ["Ga", 0.3323, 0.998, 0.5505], ["Ga", 0.1653, 0.1644, 0.5501], ["Ga", 0.3334, 0.5005, 0.5501], ["Ga", 0.5008, 0.8334, 0.5504], ["Ga", 0.5007, 0.3328, 0.5502], ["Ga", 0.6687, 0.6679, 0.5514], ["Ga", 0.8325, 0.0, 0.5502], ["Ga", 0.6672, 0.1674, 0.5508], ["Ga", 0.8327, 0.5016, 0.5525], ["Ga", 0.999, 0.8313, 0.5501], ["Ga", 0.0006, 0.3331, 0.55], ["N", 0.0, 0.5, 0.5366], ["N", 0.1667, 0.8333, 0.5366], ["N", 0.0, 0.0, 0.5366], ["N", 0.1667, 0.3333, 0.5366], ["N", 0.3333, 0.6667, 0.5366], ["N", 0.3333, 0.1667, 0.5366], ["N", 0.5, 0.5, 0.5366], ["N", 0.6667, 0.8333, 0.5366], ["N", 0.5, 0.0, 0.5366], ["N", 0.6667, 0.3333, 0.5366], ["N", 0.8333, 0.6667, 0.5366], ["N", 0.8333, 0.1667, 0.5366], ["Ga", 0.0, 0.5, 0.4943], ["Ga", 0.1667, 0.8333, 0.4943], ["Ga", 0.0, 0.0, 0.4943], ["Ga", 0.1667, 0.3333, 0.4943], ["Ga", 0.3333, 0.6667, 0.4943], ["Ga", 0.3333, 0.1667, 0.4943], ["Ga", 0.5, 0.5, 0.4943], ["Ga", 0.6667, 0.8333, 0.4943], ["Ga", 0.5, 0.0, 0.4943], ["Ga", 0.6667, 0.3333, 0.4943], ["Ga", 0.8333, 0.6667, 0.4943], ["Ga", 0.8333, 0.1667, 0.4943], ["N", 0.1667, 0.6667, 0.4805], ["N", 0.3333, 1.0, 0.4805], ["N", 0.1667, 0.1667, 0.4805], ["N", 0.3333, 0.5, 0.4805], ["N", 0.5, 0.8333, 0.4805], ["N", 0.5, 0.3333, 0.4805], ["N", 0.6667, 0.6667, 0.4805], ["N", 0.8333, 1.0, 0.4805], ["N", 0.6667, 0.1667, 0.4805], ["N", 0.8333, 0.5, 0.4805], ["N", 0.0, 0.8333, 0.4805], ["N", 1.0, 0.3333, 0.4805], ["Ga", 0.1667, 0.6667, 0.4382], ["Ga", 0.3333, 1.0, 0.4382], ["Ga", 0.1667, 0.1667, 0.4382], ["Ga", 0.3333, 0.5, 0.4382], ["Ga", 0.5, 0.8333, 0.4382], ["Ga", 0.5, 0.3333, 0.4382], ["Ga", 0.6667, 0.6667, 0.4382], ["Ga", 0.8333, 1.0, 0.4382], ["Ga", 0.6667, 0.1667, 0.4382], ["Ga", 0.8333, 0.5, 0.4382], ["Ga", 0.0, 0.8333, 0.4382], ["Ga", 1.0, 0.3333, 0.4382], ["N", 0.0, 0.5, 0.4243], ["N", 0.1667, 0.8333, 0.4243], ["N", 0.0, 0.0, 0.4243], ["N", 0.1667, 0.3333, 0.4243], ["N", 0.3333, 0.6667, 0.4243], ["N", 0.3333, 0.1667, 0.4243], ["N", 0.5, 0.5, 0.4243], ["N", 0.6667, 0.8333, 0.4243], ["N", 0.5, 0.0, 0.4243], ["N", 0.6667, 0.3333, 0.4243], ["N", 0.8333, 0.6667, 0.4243], ["N", 0.8333, 0.1667, 0.4243], ["Ga", 0.0, 0.5, 0.382], ["Ga", 0.1667, 0.8333, 0.382], ["Ga", 0.0, 0.0, 0.382], ["Ga", 0.1667, 0.3333, 0.382], ["Ga", 0.3333, 0.6667, 0.382], ["Ga", 0.3333, 0.1667, 0.382], ["Ga", 0.5, 0.5, 0.382], ["Ga", 0.6667, 0.8333, 0.382], ["Ga", 0.5, 0.0, 0.382], ["Ga", 0.6667, 0.3333, 0.382], ["Ga", 0.8333, 0.6667, 0.382], ["Ga", 0.8333, 0.1667, 0.382], ["N", 0.1667, 0.6667, 0.3682], ["N", 0.3333, 1.0, 0.3682], ["N", 0.1667, 0.1667, 0.3682], ["N", 0.3333, 0.5, 0.3682], ["N", 0.5, 0.8333, 0.3682], ["N", 0.5, 0.3333, 0.3682], ["N", 0.6667, 0.6667, 0.3682], ["N", 0.8333, 1.0, 0.3682], ["N", 0.6667, 0.1667, 0.3682], ["N", 0.8333, 0.5, 0.3682], ["N", 0.0, 0.8333, 0.3682], ["N", 1.0, 0.3333, 0.3682], ["H", 0.3333, 1.0, 0.3461], ["H", 0.1667, 0.1667, 0.3461], ["H", 0.3333, 0.5, 0.3461], ["H", 0.5, 0.8333, 0.3461], ["H", 0.6667, 0.6667, 0.3461], ["H", 0.6667, 0.1667, 0.3461], ["H", 0.8333, 0.5, 0.3461], ["H", 0.0, 0.8333, 0.3461], ["H", 1.0, 0.3333, 0.3461], ["Ga", 0.0003, 0.5028, 0.9996], ["Ga", 0.1639, 0.8349, 0.0009], ["Ga", 0.0021, 0.0072, 0.9985], ["Ga", 0.169, 0.335, 0.0006], ["Ga", 0.3295, 0.6679, 0.9995], ["Ga", 0.3373, 0.169, 0.0001], ["Ga", 0.5031, 0.5026, 0.0069], ["Ga", 0.6687, 0.8387, 0.9989], ["Ga", 0.4976, 0.0004, 0.0008], ["Ga", 0.6695, 0.336, 0.9992], ["Ga", 0.8371, 0.6727, 0.9992], ["Ga", 0.8379, 0.1673, 0.9972], ["N", 0.1643, 0.6664, 0.0146], ["N", 0.3334, 0.0022, 0.0147], ["N", 0.1731, 0.172, 0.0139], ["N", 0.3351, 0.5029, 0.0137], ["N", 0.4965, 0.8326, 0.0134], ["N", 0.5054, 0.3373, 0.0149], ["N", 0.668, 0.6714, 0.0138], ["N", 0.8355, 0.004, 0.0138], ["N", 0.6703, 0.1674, 0.0125], ["N", 0.8341, 0.5032, 0.013], ["N", 0.0, 0.8405, 0.014], ["N", 0.0006, 0.3344, 0.0132], ["Ga", 0.1661, 0.6665, 0.0562], ["Ga", 0.3332, 1.0, 0.0563], ["Ga", 0.1672, 0.1667, 0.0559], ["Ga", 0.332, 0.5004, 0.0567], ["Ga", 0.4996, 0.8332, 0.0556], ["Ga", 0.5007, 0.3321, 0.057], ["Ga", 0.6689, 0.6695, 0.0565], ["Ga", 0.8343, 0.0013, 0.0555], ["Ga", 0.6681, 0.1665, 0.0553], ["Ga", 0.8337, 0.5006, 0.0555], ["Ga", 0.0003, 0.8351, 0.0557], ["Ga", 0.999, 0.3328, 0.0556], ["N", 0.0, 0.5, 0.07], ["N", 0.1667, 0.8333, 0.07], ["N", 0.0, 0.0, 0.07], ["N", 0.1667, 0.3333, 0.07], ["N", 0.3333, 0.6667, 0.07], ["N", 0.3333, 0.1667, 0.07], ["N", 0.5, 0.5, 0.07], ["N", 0.6667, 0.8333, 0.07], ["N", 0.5, 0.0, 0.07], ["N", 0.6667, 0.3333, 0.07], ["N", 0.8333, 0.6667, 0.07], ["N", 0.8333, 0.1667, 0.07], ["Ga", 0.0, 0.5, 0.1123], ["Ga", 0.1667, 0.8333, 0.1123], ["Ga", 0.0, 0.0, 0.1123], ["Ga", 0.1667, 0.3333, 0.1123], ["Ga", 0.3333, 0.6667, 0.1123], ["Ga", 0.3333, 0.1667, 0.1123], ["Ga", 0.5, 0.5, 0.1123], ["Ga", 0.6667, 0.8333, 0.1123], ["Ga", 0.5, 0.0, 0.1123], ["Ga", 0.6667, 0.3333, 0.1123], ["Ga", 0.8333, 0.6667, 0.1123], ["Ga", 0.8333, 0.1667, 0.1123], ["N", 0.1667, 0.6667, 0.1261], ["N", 0.3333, 1.0, 0.1261], ["N", 0.1667, 0.1667, 0.1261], ["N", 0.3333, 0.5, 0.1261], ["N", 0.5, 0.8333, 0.1261], ["N", 0.5, 0.3333, 0.1261], ["N", 0.6667, 0.6667, 0.1261], ["N", 0.8333, 1.0, 0.1261], ["N", 0.6667, 0.1667, 0.1261], ["N", 0.8333, 0.5, 0.1261], ["N", 0.0, 0.8333, 0.1261], ["N", 1.0, 0.3333, 0.1261], ["Ga", 0.1667, 0.6667, 0.1685], ["Ga", 0.3333, 1.0, 0.1685], ["Ga", 0.1667, 0.1667, 0.1685], ["Ga", 0.3333, 0.5, 0.1685], ["Ga", 0.5, 0.8333, 0.1685], ["Ga", 0.5, 0.3333, 0.1685], ["Ga", 0.6667, 0.6667, 0.1685], ["Ga", 0.8333, 1.0, 0.1685], ["Ga", 0.6667, 0.1667, 0.1685], ["Ga", 0.8333, 0.5, 0.1685], ["Ga", 0.0, 0.8333, 0.1685], ["Ga", 1.0, 0.3333, 0.1685], ["N", 0.0, 0.5, 0.1823], ["N", 0.1667, 0.8333, 0.1823], ["N", 0.0, 0.0, 0.1823], ["N", 0.1667, 0.3333, 0.1823], ["N", 0.3333, 0.6667, 0.1823], ["N", 0.3333, 0.1667, 0.1823], ["N", 0.5, 0.5, 0.1823], ["N", 0.6667, 0.8333, 0.1823], ["N", 0.5, 0.0, 0.1823], ["N", 0.6667, 0.3333, 0.1823], ["N", 0.8333, 0.6667, 0.1823], ["N", 0.8333, 0.1667, 0.1823], ["Ga", 0.0, 0.5, 0.2246], ["Ga", 0.1667, 0.8333, 0.2246], ["Ga", 0.0, 0.0, 0.2246], ["Ga", 0.1667, 0.3333, 0.2246], ["Ga", 0.3333, 0.6667, 0.2246], ["Ga", 0.3333, 0.1667, 0.2246], ["Ga", 0.5, 0.5, 0.2246], ["Ga", 0.6667, 0.8333, 0.2246], ["Ga", 0.5, 0.0, 0.2246], ["Ga", 0.6667, 0.3333, 0.2246], ["Ga", 0.8333, 0.6667, 0.2246], ["Ga", 0.8333, 0.1667, 0.2246], ["N", 0.1667, 0.6667, 0.2384], ["N", 0.3333, 1.0, 0.2384], ["N", 0.1667, 0.1667, 0.2384], ["N", 0.3333, 0.5, 0.2384], ["N", 0.5, 0.8333, 0.2384], ["N", 0.5, 0.3333, 0.2384], ["N", 0.6667, 0.6667, 0.2384], ["N", 0.8333, 1.0, 0.2384], ["N", 0.6667, 0.1667, 0.2384], ["N", 0.8333, 0.5, 0.2384], ["N", 0.0, 0.8333, 0.2384], ["N", 1.0, 0.3333, 0.2384], ["H", 0.3333, 1.0, 0.2605], ["H", 0.1667, 0.1667, 0.2605], ["H", 0.3333, 0.5, 0.2605], ["H", 0.5, 0.8333, 0.2605], ["H", 0.6667, 0.6667, 0.2605], ["H", 0.6667, 0.1667, 0.2605], ["H", 0.8333, 0.5, 0.2605], ["H", 0.0, 0.8333, 0.2605], ["H", 1.0, 0.3333, 0.2605], ["O", 0.4518, 0.4604, 0.642], ["Sc", 0.7757, 0.8058, 0.6713], ["O", 0.6269, 0.1707, 0.9174], ["O", 0.6537, 0.0461, 0.8341], ["O", 0.1637, 0.2843, 0.6465], ["O", 0.0323, 0.265, 0.8442], ["O", 0.4516, 0.2894, 0.8195], ["O", 0.622, 0.294, 0.6486], ["O", 0.4006, 0.3376, 0.6894], ["O", 0.8346, 0.8217, 0.7505], ["O", 0.1303, 0.386, 0.7861], ["O", 0.381, 0.2029, 0.962], ["O", 0.3006, 0.987, 0.8225], ["Ge", 0.5026, 0.1735, 0.9431], ["O", 0.3857, 0.8077, 0.8044], ["Sc", 0.6572, 0.9932, 0.9347], ["O", 0.1488, 0.1509, 0.8035], ["O", 0.6261, 0.8335, 0.6477], ["Ge", 0.4758, 0.584, 0.7244], ["O", 0.3297, 0.7085, 0.6449], ["O", 0.8396, 0.7063, 0.9617], ["Sc", 0.8844, 0.9598, 0.8837], ["O", 0.1957, 0.6415, 0.9105], ["O", 0.8415, 0.3269, 0.8799], ["Ge", 0.0293, 0.3153, 0.6603], ["Sc", 0.6753, 0.138, 0.8729], ["Ge", 0.5716, 0.1542, 0.672], ["O", 0.5857, 0.5978, 0.8101], ["O", 0.1476, 0.0802, 0.6916], ["O", 0.8325, 0.5307, 0.9146], ["O", 0.3115, 0.432, 0.8319], ["Ge", 0.2624, 0.1546, 0.903], ["Ge", 0.723, 0.7626, 0.8212], ["O", 0.3737, 0.7726, 0.8626], ["Ge", 0.1723, 0.1156, 0.7677], ["O", 0.9957, 0.4897, 0.9592], ["O", 0.126, 0.7472, 0.7933], ["Sc", 0.081, 0.5442, 0.7941], ["O", 0.8637, 0.5626, 0.7391], ["Ge", 0.276, 0.7032, 0.7237], ["O", 0.7168, 0.0095, 0.7435], ["Sc", 0.2966, 0.8564, 0.9353], ["O", 0.5768, 0.6328, 0.6921], ["Ge", 0.5601, 0.9481, 0.8058], ["O", 0.5112, 0.1556, 0.8649], ["O", 0.8588, 0.9751, 0.6976], ["Sc", 0.2457, 0.7765, 0.8351], ["Ge", 0.1494, 0.5119, 0.9418], ["O", 0.4836, 0.0108, 0.9599], ["Sc", 0.8513, 0.1394, 0.7126], ["O", 0.5628, 0.4992, 0.8647], ["Ge", 0.4948, 0.4916, 0.8991], ["O", 0.0461, 0.3652, 0.9161], ["O", 0.8793, 0.4756, 0.7878], ["Ge", 0.8144, 0.3912, 0.7548], ["O", 0.1675, 0.3597, 0.9598], ["O", 0.3395, 0.863, 0.7417], ["O", 0.4083, 0.3186, 0.911], ["O", 0.0259, 0.0674, 0.9612], ["Ge", 0.1524, 0.3028, 0.8169], ["O", 0.8592, 0.1831, 0.9548], ["O", 0.164, 0.8273, 0.9623], ["O", 0.7324, 0.6058, 0.6518], ["Sc", 0.3019, 0.9348, 0.7791], ["Ge", 0.2594, 0.2091, 0.6689], ["O", 0.4512, 0.4417, 0.7437], ["Ge", 0.4785, 0.8332, 0.6629], ["O", 0.1077, 0.5651, 0.8376], ["O", 0.8889, 0.8158, 0.9052], ["O", 0.0768, 0.4839, 0.6443], ["O", 0.0958, 0.1467, 0.9086], ["O", 0.083, 0.1662, 0.7433], ["Ge", 0.0306, 0.2036, 0.9408], ["O", 0.8851, 0.8672, 0.6356], ["O", 0.6708, 0.8732, 0.9614], ["Sc", 0.1213, 0.3845, 0.7409], ["O", 0.1014, 0.9316, 0.7598], ["Ge", 0.8045, 0.6643, 0.9258], ["O", 0.3137, 0.1331, 0.6436], ["O", 0.5049, 0.0002, 0.6479], ["O", 0.6767, 0.8702, 0.7956], ["O", 0.747, 0.8402, 0.8538], ["Sc", 0.0348, 0.4114, 0.8695], ["Ge", 0.5656, 0.4844, 0.6702], ["Sc", 0.8257, 0.3606, 0.9262], ["O", 0.2978, 0.6495, 0.96], ["O", 0.4686, 0.8393, 0.7001], ["O", 0.3657, 0.541, 0.8965], ["Ge", 0.37, 0.7011, 0.8954], ["O", 0.9104, 0.3127, 0.7428], ["Ge", 0.3821, 0.1415, 0.843], ["O", 0.6558, 0.4473, 0.6992], ["Sc", 0.4786, 0.2867, 0.7292], ["O", 0.0635, 0.7295, 0.6396], ["O", 0.7722, 0.0376, 0.8982], ["Sc", 0.0042, 0.9516, 0.7182], ["Sc", 0.5411, 0.0264, 0.7317], ["O", 0.8707, 0.1934, 0.6458], ["O", 0.5338, 0.7274, 0.7475], ["O", 0.619, 0.5998, 0.9233], ["Ge", 0.4783, 0.4513, 0.8312], ["O", 0.4592, 0.123, 0.7014], ["O", 0.6434, 0.2744, 0.7453], ["Sc", 0.9468, 0.7322, 0.7751], ["O", 0.3069, 0.5568, 0.7153], ["O", 0.2436, 0.1304, 0.8652], ["Ge", 0.0839, 0.629, 0.6656], ["O", 0.3291, 0.0488, 0.9171], ["O", 0.1484, 0.5809, 0.7492], ["Ge", 0.7022, 0.8557, 0.7572], ["O", 0.1865, 0.723, 0.6942], ["O", 0.6635, 0.3203, 0.9594], ["O", 0.3419, 0.1478, 0.7599], ["O", 0.9049, 0.7571, 0.6974], ["O", 0.4706, 0.8457, 0.9166], ["O", 0.9205, 0.5114, 0.6812], ["O", 0.6892, 0.1308, 0.6941], ["Ge", 0.8351, 0.5776, 0.7018], ["O", 0.0406, 0.31, 0.6971], ["O", 0.8731, 0.7712, 0.8084], ["O", 0.5293, 0.0343, 0.7769]]}, "structure_after_r2scan": {"lattice_angstrom": [[9.567, 5.524, 0.0], [-9.567, 5.524, 0.0], [0.0, 0.0, 46.253]], "sites_fractional": [["Ga", 0.0047, 0.4989, 0.6047], ["Ga", 0.1585, 0.8218, 0.6055], ["Ga", 0.9891, 0.9844, 0.6054], ["Ga", 0.1732, 0.3279, 0.6044], ["Ga", 0.3344, 0.6672, 0.6061], ["Ga", 0.3322, 0.1621, 0.6052], ["Ga", 0.5023, 0.4992, 0.6046], ["Ga", 0.6678, 0.8352, 0.6072], ["Ga", 0.5, 1.0, 0.6055], ["Ga", 0.6635, 0.3303, 0.6088], ["Ga", 0.8354, 0.6803, 0.6145], ["Ga", 0.8378, 0.1681, 0.6064], ["N", 0.169, 0.6625, 0.5912], ["N", 0.3301, 0.9922, 0.5932], ["N", 0.161, 0.1565, 0.5925], ["N", 0.333, 0.4997, 0.5924], ["N", 0.501, 0.8343, 0.5925], ["N", 0.5004, 0.3293, 0.592], ["N", 0.6686, 0.6691, 0.5937], ["N", 0.8304, 0.0014, 0.5922], ["N", 0.6689, 0.1673, 0.5938], ["N", 0.8335, 0.5009, 0.5969], ["N", 0.9992, 0.8261, 0.5909], ["N", 0.0054, 0.3321, 0.5923], ["Ga", 0.1673, 0.6666, 0.5498], ["Ga", 0.3323, 0.9982, 0.5506], ["Ga", 0.1653, 0.1644, 0.5502], ["Ga", 0.3334, 0.5006, 0.5502], ["Ga", 0.5007, 0.8335, 0.5505], ["Ga", 0.5007, 0.3329, 0.5503], ["Ga", 0.6688, 0.668, 0.5514], ["Ga", 0.8325, 0.0001, 0.5504], ["Ga", 0.6673, 0.1675, 0.5509], ["Ga", 0.8326, 0.5017, 0.5525], ["Ga", 0.999, 0.8313, 0.5501], ["Ga", 0.0006, 0.3331, 0.5501], ["N", 0.0, 0.5, 0.5366], ["N", 0.1667, 0.8333, 0.5366], ["N", 0.0, 0.0, 0.5366], ["N", 0.1667, 0.3333, 0.5366], ["N", 0.3333, 0.6667, 0.5366], ["N", 0.3333, 0.1667, 0.5366], ["N", 0.5, 0.5, 0.5366], ["N", 0.6667, 0.8333, 0.5366], ["N", 0.5, 0.0, 0.5366], ["N", 0.6667, 0.3333, 0.5366], ["N", 0.8333, 0.6667, 0.5366], ["N", 0.8333, 0.1667, 0.5366], ["Ga", 0.0, 0.5, 0.4943], ["Ga", 0.1667, 0.8333, 0.4943], ["Ga", 0.0, 0.0, 0.4943], ["Ga", 0.1667, 0.3333, 0.4943], ["Ga", 0.3333, 0.6667, 0.4943], ["Ga", 0.3333, 0.1667, 0.4943], ["Ga", 0.5, 0.5, 0.4943], ["Ga", 0.6667, 0.8333, 0.4943], ["Ga", 0.5, 0.0, 0.4943], ["Ga", 0.6667, 0.3333, 0.4943], ["Ga", 0.8333, 0.6667, 0.4943], ["Ga", 0.8333, 0.1667, 0.4943], ["N", 0.1667, 0.6667, 0.4805], ["N", 0.3333, 1.0, 0.4805], ["N", 0.1667, 0.1667, 0.4805], ["N", 0.3333, 0.5, 0.4805], ["N", 0.5, 0.8333, 0.4805], ["N", 0.5, 0.3333, 0.4805], ["N", 0.6667, 0.6667, 0.4805], ["N", 0.8333, 1.0, 0.4805], ["N", 0.6667, 0.1667, 0.4805], ["N", 0.8333, 0.5, 0.4805], ["N", 0.0, 0.8333, 0.4805], ["N", 1.0, 0.3333, 0.4805], ["Ga", 0.1667, 0.6667, 0.4382], ["Ga", 0.3333, 1.0, 0.4382], ["Ga", 0.1667, 0.1667, 0.4382], ["Ga", 0.3333, 0.5, 0.4382], ["Ga", 0.5, 0.8333, 0.4382], ["Ga", 0.5, 0.3333, 0.4382], ["Ga", 0.6667, 0.6667, 0.4382], ["Ga", 0.8333, 1.0, 0.4382], ["Ga", 0.6667, 0.1667, 0.4382], ["Ga", 0.8333, 0.5, 0.4382], ["Ga", 0.0, 0.8333, 0.4382], ["Ga", 1.0, 0.3333, 0.4382], ["N", 0.0, 0.5, 0.4243], ["N", 0.1667, 0.8333, 0.4243], ["N", 0.0, 0.0, 0.4243], ["N", 0.1667, 0.3333, 0.4243], ["N", 0.3333, 0.6667, 0.4243], ["N", 0.3333, 0.1667, 0.4243], ["N", 0.5, 0.5, 0.4243], ["N", 0.6667, 0.8333, 0.4243], ["N", 0.5, 0.0, 0.4243], ["N", 0.6667, 0.3333, 0.4243], ["N", 0.8333, 0.6667, 0.4243], ["N", 0.8333, 0.1667, 0.4243], ["Ga", 0.0, 0.5, 0.382], ["Ga", 0.1667, 0.8333, 0.382], ["Ga", 0.0, 0.0, 0.382], ["Ga", 0.1667, 0.3333, 0.382], ["Ga", 0.3333, 0.6667, 0.382], ["Ga", 0.3333, 0.1667, 0.382], ["Ga", 0.5, 0.5, 0.382], ["Ga", 0.6667, 0.8333, 0.382], ["Ga", 0.5, 0.0, 0.382], ["Ga", 0.6667, 0.3333, 0.382], ["Ga", 0.8333, 0.6667, 0.382], ["Ga", 0.8333, 0.1667, 0.382], ["N", 0.1667, 0.6667, 0.3682], ["N", 0.3333, 1.0, 0.3682], ["N", 0.1667, 0.1667, 0.3682], ["N", 0.3333, 0.5, 0.3682], ["N", 0.5, 0.8333, 0.3682], ["N", 0.5, 0.3333, 0.3682], ["N", 0.6667, 0.6667, 0.3682], ["N", 0.8333, 1.0, 0.3682], ["N", 0.6667, 0.1667, 0.3682], ["N", 0.8333, 0.5, 0.3682], ["N", 0.0, 0.8333, 0.3682], ["N", 1.0, 0.3333, 0.3682], ["H", 0.3333, 1.0, 0.3461], ["H", 0.1667, 0.1667, 0.3461], ["H", 0.3333, 0.5, 0.3461], ["H", 0.5, 0.8333, 0.3461], ["H", 0.6667, 0.6667, 0.3461], ["H", 0.6667, 0.1667, 0.3461], ["H", 0.8333, 0.5, 0.3461], ["H", 0.0, 0.8333, 0.3461], ["H", 1.0, 0.3333, 0.3461], ["Ga", 0.9992, 0.5025, 0.9995], ["Ga", 0.1628, 0.8345, 0.0013], ["Ga", 0.0007, 0.0066, 0.9986], ["Ga", 0.1675, 0.3343, 0.0004], ["Ga", 0.3284, 0.6675, 0.9996], ["Ga", 0.3359, 0.1685, 0.0005], ["Ga", 0.5021, 0.5023, 0.0066], ["Ga", 0.6673, 0.8384, 0.9988], ["Ga", 0.4964, 0.9999, 0.001], ["Ga", 0.6681, 0.3356, 0.9994], ["Ga", 0.8358, 0.6729, 0.9994], ["Ga", 0.8365, 0.167, 0.9972], ["N", 0.1632, 0.6658, 0.0147], ["N", 0.3327, 0.0019, 0.0149], ["N", 0.1718, 0.1718, 0.014], ["N", 0.3337, 0.5022, 0.0136], ["N", 0.4953, 0.8322, 0.0135], ["N", 0.5044, 0.337, 0.0149], ["N", 0.6668, 0.6712, 0.0138], ["N", 0.8343, 0.0039, 0.0138], ["N", 0.6692, 0.1672, 0.0126], ["N", 0.8331, 0.5031, 0.013], ["N", 0.9988, 0.8403, 0.0141], ["N", 0.9995, 0.3341, 0.0132], ["Ga", 0.1659, 0.6664, 0.0562], ["Ga", 0.3331, 0.9999, 0.0564], ["Ga", 0.167, 0.1667, 0.0559], ["Ga", 0.3318, 0.5003, 0.0566], ["Ga", 0.4994, 0.8331, 0.0557], ["Ga", 0.5007, 0.3323, 0.057], ["Ga", 0.6687, 0.6694, 0.0564], ["Ga", 0.8341, 0.0013, 0.0555], ["Ga", 0.668, 0.1664, 0.0553], ["Ga", 0.8336, 0.5006, 0.0555], ["Ga", 0.0001, 0.8352, 0.0558], ["Ga", 0.9988, 0.3328, 0.0555], ["N", 0.0, 0.5, 0.07], ["N", 0.1667, 0.8333, 0.07], ["N", 0.0, 0.0, 0.07], ["N", 0.1667, 0.3333, 0.07], ["N", 0.3333, 0.6667, 0.07], ["N", 0.3333, 0.1667, 0.07], ["N", 0.5, 0.5, 0.07], ["N", 0.6667, 0.8333, 0.07], ["N", 0.5, 0.0, 0.07], ["N", 0.6667, 0.3333, 0.07], ["N", 0.8333, 0.6667, 0.07], ["N", 0.8333, 0.1667, 0.07], ["Ga", 0.0, 0.5, 0.1123], ["Ga", 0.1667, 0.8333, 0.1123], ["Ga", 0.0, 0.0, 0.1123], ["Ga", 0.1667, 0.3333, 0.1123], ["Ga", 0.3333, 0.6667, 0.1123], ["Ga", 0.3333, 0.1667, 0.1123], ["Ga", 0.5, 0.5, 0.1123], ["Ga", 0.6667, 0.8333, 0.1123], ["Ga", 0.5, 0.0, 0.1123], ["Ga", 0.6667, 0.3333, 0.1123], ["Ga", 0.8333, 0.6667, 0.1123], ["Ga", 0.8333, 0.1667, 0.1123], ["N", 0.1667, 0.6667, 0.1261], ["N", 0.3333, 1.0, 0.1261], ["N", 0.1667, 0.1667, 0.1261], ["N", 0.3333, 0.5, 0.1261], ["N", 0.5, 0.8333, 0.1261], ["N", 0.5, 0.3333, 0.1261], ["N", 0.6667, 0.6667, 0.1261], ["N", 0.8333, 1.0, 0.1261], ["N", 0.6667, 0.1667, 0.1261], ["N", 0.8333, 0.5, 0.1261], ["N", 0.0, 0.8333, 0.1261], ["N", 1.0, 0.3333, 0.1261], ["Ga", 0.1667, 0.6667, 0.1685], ["Ga", 0.3333, 1.0, 0.1685], ["Ga", 0.1667, 0.1667, 0.1685], ["Ga", 0.3333, 0.5, 0.1685], ["Ga", 0.5, 0.8333, 0.1685], ["Ga", 0.5, 0.3333, 0.1685], ["Ga", 0.6667, 0.6667, 0.1685], ["Ga", 0.8333, 1.0, 0.1685], ["Ga", 0.6667, 0.1667, 0.1685], ["Ga", 0.8333, 0.5, 0.1685], ["Ga", 0.0, 0.8333, 0.1685], ["Ga", 1.0, 0.3333, 0.1685], ["N", 0.0, 0.5, 0.1823], ["N", 0.1667, 0.8333, 0.1823], ["N", 0.0, 0.0, 0.1823], ["N", 0.1667, 0.3333, 0.1823], ["N", 0.3333, 0.6667, 0.1823], ["N", 0.3333, 0.1667, 0.1823], ["N", 0.5, 0.5, 0.1823], ["N", 0.6667, 0.8333, 0.1823], ["N", 0.5, 0.0, 0.1823], ["N", 0.6667, 0.3333, 0.1823], ["N", 0.8333, 0.6667, 0.1823], ["N", 0.8333, 0.1667, 0.1823], ["Ga", 0.0, 0.5, 0.2246], ["Ga", 0.1667, 0.8333, 0.2246], ["Ga", 0.0, 0.0, 0.2246], ["Ga", 0.1667, 0.3333, 0.2246], ["Ga", 0.3333, 0.6667, 0.2246], ["Ga", 0.3333, 0.1667, 0.2246], ["Ga", 0.5, 0.5, 0.2246], ["Ga", 0.6667, 0.8333, 0.2246], ["Ga", 0.5, 0.0, 0.2246], ["Ga", 0.6667, 0.3333, 0.2246], ["Ga", 0.8333, 0.6667, 0.2246], ["Ga", 0.8333, 0.1667, 0.2246], ["N", 0.1667, 0.6667, 0.2384], ["N", 0.3333, 1.0, 0.2384], ["N", 0.1667, 0.1667, 0.2384], ["N", 0.3333, 0.5, 0.2384], ["N", 0.5, 0.8333, 0.2384], ["N", 0.5, 0.3333, 0.2384], ["N", 0.6667, 0.6667, 0.2384], ["N", 0.8333, 1.0, 0.2384], ["N", 0.6667, 0.1667, 0.2384], ["N", 0.8333, 0.5, 0.2384], ["N", 0.0, 0.8333, 0.2384], ["N", 1.0, 0.3333, 0.2384], ["H", 0.3333, 1.0, 0.2605], ["H", 0.1667, 0.1667, 0.2605], ["H", 0.3333, 0.5, 0.2605], ["H", 0.5, 0.8333, 0.2605], ["H", 0.6667, 0.6667, 0.2605], ["H", 0.6667, 0.1667, 0.2605], ["H", 0.8333, 0.5, 0.2605], ["H", 0.0, 0.8333, 0.2605], ["H", 1.0, 0.3333, 0.2605], ["O", 0.4551, 0.4633, 0.6422], ["Sc", 0.778, 0.8101, 0.6715], ["O", 0.6214, 0.1679, 0.9174], ["O", 0.6444, 0.0451, 0.8342], ["O", 0.1672, 0.2895, 0.6467], ["O", 0.0196, 0.259, 0.8439], ["O", 0.446, 0.2923, 0.8207], ["O", 0.6243, 0.2981, 0.6487], ["O", 0.4027, 0.3428, 0.6897], ["O", 0.8391, 0.8322, 0.7511], ["O", 0.1292, 0.387, 0.7867], ["O", 0.3776, 0.1995, 0.9624], ["O", 0.2977, 0.9874, 0.8228], ["Ge", 0.4981, 0.1702, 0.9432], ["O", 0.3809, 0.8074, 0.8045], ["Sc", 0.6527, 0.9924, 0.9347], ["O", 0.1467, 0.151, 0.8039], ["O", 0.629, 0.8374, 0.6476], ["Ge", 0.4774, 0.5868, 0.7246], ["O", 0.3321, 0.7089, 0.6453], ["O", 0.8388, 0.7096, 0.962], ["Sc", 0.8783, 0.9603, 0.8836], ["O", 0.1911, 0.6411, 0.9109], ["O", 0.8357, 0.325, 0.8805], ["Ge", 0.0313, 0.3178, 0.6604], ["Sc", 0.6682, 0.1375, 0.8729], ["Ge", 0.5686, 0.1559, 0.6717], ["O", 0.5687, 0.5991, 0.8116], ["O", 0.1493, 0.0871, 0.6916], ["O", 0.8291, 0.5317, 0.9152], ["O", 0.2986, 0.4255, 0.8349], ["Ge", 0.2543, 0.15, 0.9032], ["Ge", 0.7141, 0.761, 0.8211], ["O", 0.3676, 0.7683, 0.8625], ["Ge", 0.1739, 0.1188, 0.7681], ["O", 0.9937, 0.4886, 0.9593], ["O", 0.1211, 0.7466, 0.7937], ["Sc", 0.0762, 0.5424, 0.7947], ["O", 0.8627, 0.5643, 0.7401], ["Ge", 0.2692, 0.6992, 0.7248], ["O", 0.716, 0.0139, 0.7431], ["Sc", 0.2927, 0.8543, 0.9357], ["O", 0.5776, 0.6357, 0.6922], ["Ge", 0.5555, 0.9477, 0.8054], ["O", 0.5046, 0.1583, 0.8659], ["O", 0.8595, 0.9783, 0.698], ["Sc", 0.2408, 0.7756, 0.8351], ["Ge", 0.1472, 0.5106, 0.9417], ["O", 0.4805, 0.0085, 0.9603], ["Sc", 0.8489, 0.1431, 0.712], ["O", 0.556, 0.5016, 0.8661], ["Ge", 0.487, 0.4887, 0.9005], ["O", 0.0421, 0.363, 0.916], ["O", 0.8745, 0.4671, 0.7888], ["Ge", 0.8128, 0.3902, 0.7552], ["O", 0.1639, 0.359, 0.9597], ["O", 0.3364, 0.8602, 0.7419], ["O", 0.3974, 0.3147, 0.9116], ["O", 0.0226, 0.0696, 0.9616], ["Ge", 0.1445, 0.2998, 0.8174], ["O", 0.8546, 0.1822, 0.9548], ["O", 0.1617, 0.8279, 0.9629], ["O", 0.7358, 0.6094, 0.6523], ["Sc", 0.2987, 0.9344, 0.7792], ["Ge", 0.2632, 0.2149, 0.6689], ["O", 0.454, 0.4452, 0.744], ["Ge", 0.4809, 0.8363, 0.663], ["O", 0.1021, 0.5639, 0.8381], ["O", 0.8744, 0.8121, 0.9052], ["O", 0.0758, 0.4858, 0.6446], ["O", 0.0872, 0.1417, 0.9085], ["O", 0.0847, 0.1692, 0.7438], ["Ge", 0.0255, 0.2032, 0.9406], ["O", 0.8899, 0.8709, 0.6363], ["O", 0.6662, 0.8723, 0.9615], ["Sc", 0.1188, 0.383, 0.7412], ["O", 0.1026, 0.9347, 0.7605], ["Ge", 0.7969, 0.6624, 0.9265], ["O", 0.319, 0.1383, 0.644], ["O", 0.5045, 0.0021, 0.6478], ["O", 0.6746, 0.873, 0.7954], ["O", 0.7446, 0.8448, 0.853], ["Sc", 0.0279, 0.408, 0.8695], ["Ge", 0.5687, 0.4885, 0.6704], ["Sc", 0.8209, 0.3603, 0.9264], ["O", 0.2941, 0.6487, 0.9602], ["O", 0.4751, 0.8463, 0.6999], ["O", 0.3597, 0.5404, 0.8988], ["Ge", 0.3648, 0.7002, 0.8955], ["O", 0.909, 0.3124, 0.7428], ["Ge", 0.3764, 0.1415, 0.8434], ["O", 0.658, 0.4513, 0.6996], ["Sc", 0.4797, 0.2897, 0.7294], ["O", 0.067, 0.7345, 0.6402], ["O", 0.7666, 0.0381, 0.898], ["Sc", 0.0064, 0.9579, 0.7182], ["Sc", 0.5373, 0.0241, 0.7309], ["O", 0.8731, 0.194, 0.6461], ["O", 0.5365, 0.7301, 0.7476], ["O", 0.6097, 0.5889, 0.9259], ["Ge", 0.4681, 0.4517, 0.8329], ["O", 0.4573, 0.125, 0.7013], ["O", 0.6422, 0.2755, 0.7457], ["Sc", 0.9447, 0.736, 0.775], ["O", 0.3074, 0.5594, 0.7166], ["O", 0.235, 0.1253, 0.8654], ["Ge", 0.0857, 0.6319, 0.6657], ["O", 0.321, 0.0446, 0.9173], ["O", 0.1412, 0.5781, 0.7496], ["Ge", 0.7033, 0.8616, 0.757], ["O", 0.1901, 0.7247, 0.6943], ["O", 0.6598, 0.3165, 0.9596], ["O", 0.3429, 0.1508, 0.7602], ["O", 0.9054, 0.7603, 0.6984], ["O", 0.4665, 0.8458, 0.9163], ["O", 0.9244, 0.5164, 0.6824], ["O", 0.6878, 0.1358, 0.6938], ["Ge", 0.8368, 0.5811, 0.7027], ["O", 0.0412, 0.3123, 0.6972], ["O", 0.8583, 0.7578, 0.8083], ["O", 0.5251, 0.0334, 0.7765]]}, "definitions": "The barrier for holes is the channel's valence edge less the insulator's, and that for electrons is the insulator's conduction edge less the channel's. By our own rule, the glass's valence edge passes over one filled level for every 20 anions, which in oxides usually puts it 0.2 to 0.7 eV under the highest, and with nitrogen can put it further. Its conduction edge passes over up to as many empty levels that are spread over fewer than ten atoms.", "run_times": ["r²SCAN and HSE06 on the channel's crystal (4 atoms): 11 s on 16 vCPUs (Intel Xeon).", "melt, quench and vibrations of the glass with PET-MAD, 6 runs (112 atoms): 1,187 to 1,273 s each on 4 vCPUs (Intel Xeon).", "r²SCAN relaxation of the glass in the DFT code, 6 runs (112 atoms): 120 to 561 s each on 16 vCPUs (AMD EPYC).", "levels of the glass in the DFT code, once with HSE06 and twice with dielectric-dependent PBE0, 6 runs (112 atoms): 342 to 912 s each on 16 vCPUs (AMD EPYC, Intel Xeon).", "melt and quench of the insulator on the channel with PET-MAD, 10 runs (289 atoms): 806 to 1,917 s each on 16 vCPUs (AMD EPYC, Intel Xeon).", "r²SCAN relaxation of the stack in the DFT code, 10 runs (379 atoms): 399 to 1,621 s each on 16 vCPUs (AMD EPYC, Intel Xeon)."]}